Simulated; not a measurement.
{"formula": "MgH2", "space_group": "P4_2/mnm", "property": "surface energy and band edges", "of": {"face": "(1 1 0)", "termination": "H, with Mg2H2 at 1.24 Å beneath it as cut"}, "method": {"name": "r²SCAN on a slab, with HSE06 for the band edges that are marked so", "program": "dft", "known_error": "In our tests on ten faces, ionisation energies were on average 0.4 eV off in HSE06 and 0.8 in r²SCAN, and up to 1.1 and 1.7 too low (MgO), and seven faces' affinities 0.3 and 0.4 eV off on average, and up to 0.9 and 1.2; the surface energy is untested."}, "notes": ["The band edges are the crystal's own, and leave out the face's states in the gap.", "The cut breaks 10.5 Mg–H (1.93 Å) bonds per nm², for the two new faces together.", "The slab is bare and stoichiometric. A learned potential (PET-OMat) chose its cut and starting positions, from which r²SCAN relaxed it, with its middle held. A reconstruction may have been missed.", "The remaining notes are on the crystal's structure and ground state.", "The gap in r²SCAN is typically 20 to 30% too narrow, by our tests."], "structure": {"cell": {"a": 4.485, "c": 2.996}, "sites": [["Mg", "2a", 0, 0, 0], ["H", "4f", 0.3047, 0.3047, 0]], "relaxed_in": "r²SCAN", "starting_structure": "a measured one from the Crystallography Open Database", "slab": {"atoms": 42, "thickness_A": 22.2, "surface_cell": {"a": 3.0, "b": 6.34, "gamma": 90.0}}}, "values": {"surface_energy_J_per_m2": 0.57, "ionisation_energy_eV": 6.89, "electron_affinity_eV": 2.5, "ionisation_energy_hse06_eV": 7.28, "electron_affinity_hse06_eV": 2.43, "gap_at_face_eV": 3.76, "filled_surface_states_above_valence_top_eV": 0.62, "tensile_surface_stress_averaged_over_directions_N_per_m": 0.5, "outer_atoms_move_out_from_slab_middle_A": {"H": 0.09}}, "ground_state": {"method": "r²SCAN", "program": "dft", "energy_above_hull_meV_per_atom": 0, "magnetic_order": "none"}, "run_times": {"this_property": ["The learned potential PET-OMat, first guess at the structure, which DFT may not use (6 atoms): 6 s on 4 vCPUs (Intel Xeon).", "The learned potential PET-OMat, screening and relaxations of candidate slabs, 3 runs (at most 128 atoms): from 32 s (1 face) to 4.2 min (13 faces) on 16 vCPUs (AMD EPYC), summing to 5.6 min.", "r²SCAN relaxation in a fixed cell, 5 runs (cell with vacuum): from 7 s (30 atoms, 12 k-points, 4 steps) to 12 s (30 atoms, 24 k-points, 4 steps) on 16 vCPUs (AMD EPYC), summing to 49 s.", "r²SCAN relaxation in a fixed cell (18 atoms, 24 k-points, cell with vacuum, 4 steps): 7 s on 4 vCPUs (AMD EPYC).", "r²SCAN single point, 10 runs: from 2 s (6 atoms, 210 k-points) to 21 s (30 atoms, 35 k-points, cell with vacuum) on 4 vCPUs (AMD EPYC), summing to 1.7 min.", "r²SCAN single point, 2 runs (cell with vacuum): 9 s (42 atoms, 28 k-points) and 9 s (48 atoms, 20 k-points) on 16 vCPUs (AMD EPYC).", "r²SCAN single point with band energies, 3 runs (cell with vacuum): from 14 s (42 atoms, 28 k-points, bands at 34 k-points) to 16 s (48 atoms, 20 k-points, bands at 33 k-points) on 16 vCPUs (AMD EPYC), summing to 45 s.", "r²SCAN single point with band energies, 2 runs (6 atoms, bands at 1 k-point): 5 s (108 k-points) and 5 s (175 k-points) on 4 vCPUs (AMD EPYC).", "HSE06 single point with band energies (6 atoms, 108 k-points, bands at 5 k-points): 7 s on 16 vCPUs (AMD EPYC).", "HSE06 single point, 3 runs (cell with vacuum): from 11 s (18 atoms, 15 k-points) to 17 s (30 atoms, 9 k-points) on 16 vCPUs (AMD EPYC), summing to 40 s.", "Together these used 2.3 vCPU-hours.", "These runs were for 3 cuts of its faces together."]}}